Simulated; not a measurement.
{"formula": "Nb2O5", "space_group": "P2_12_12_1", "property": "spin–orbit splittings at the band edges", "method": {"name": "r²SCAN with spin–orbit coupling", "program": "dft", "known_error": "In our tests on 11 semiconductors with no atom heavier than tellurium, r²SCAN's split-off energies were typically 5% under the measured ones (in Carrier and Wei, arXiv:cond-mat/0403409), while its gaps are usually too narrow, and its spin splittings have had only one test against measurement (Sakano et al., arXiv:1205.3005)."}, "notes": ["The bands, and so the gap, were made self-consistent with spin–orbit coupling, with no atom moved.", "Coordinates of k are in the reciprocal axes of the conventional cell.", "The remaining notes are on the crystal's structure and ground state.", "In a wide-gap oxide of Ti, V, Nb, Ta, Mo or W, the gap in r²SCAN is typically 0 to 15% below the measured edge of absorption, by our tests."], "caution": "The crystal's structure or ground state is in some doubt; see the notes after the results.", "structure": {"cell": {"a": 5.068, "b": 7.406, "c": 10.91}, "sites": [["Nb", "4a", 0.0796, 0.052, 0.2429], ["Nb", "4a", 0.1646, 0.5891, 0.9549], ["O", "4a", 0.0141, -0.0144, 0.4144], ["O", "4a", 0.0583, 0.3087, 0.5464], ["O", "4a", 0.1034, 0.0108, 0.6849], ["O", "4a", 0.1373, 0.6142, 0.3907], ["O", "4a", 0.1161, 0.3027, 0.2927]], "relaxed_in": "r²SCAN", "starting_structure": "a calculated one from the Materials Project"}, "values": {"r²SCAN_gap_without_the_coupling_eV": 3.56, "r²SCAN_gap_with_the_coupling_eV": 3.54, "valence_top_at": "near k = (0, 0.25, 0)", "conduction_bottom_at": "near k = (0.21, 0, 0)", "valence_spin_splitting_meV": 2, "conduction_spin_splitting_meV": 62}, "measured": ["Measured on Nb2O5 (phase not stated): band gap 3.4 eV (approximate).", "Measured on Nb2O5 (amorphous): band gap 3.4 eV."], "ground_state": {"method": "r²SCAN", "program": "dft", "energy_above_hull_meV_per_atom": 66, "magnetic_order": "none"}, "notes_on_the_results": {"notes": ["Without the coupling, neither edge is a threefold level that lies clear of the other bands, so no split-off energy is given.", "Spins at the valence edge: the band's two branches lie 2.4 meV apart. The edge is a valley away from the k-points at which time reversal makes them meet, so it has no linear coefficient.", "Spins at the conduction edge: the band's two branches lie 62 meV apart, with their spins along [1 0 0]. The edge is a valley away from the k-points at which time reversal makes them meet, so it has no linear coefficient. Of such points the band comes nearest to the edge at Γ, 20 meV higher, near which its branches part by 2αk, with α of 0.13 eV Å along [1 0 0] and next to nothing across it.", "The remaining notes are on the crystal's structure and ground state.", "The crystal's relaxation moved far from the starting structure.", "The crystal lies 66 meV per atom above another structure of this formula, a measured one (COD 1528678) in space group C2/c."]}, "run_times": {"this_property": ["r²SCAN+SOC single point with band energies (28 atoms, 45 k-points, with a search for the band edges over many further k-points): 1.9 min on 16 vCPUs (AMD EPYC)."]}}